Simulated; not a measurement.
{"formula": "Ca2AgTeO6", "space_group": "P1", "property": "magnetic ground state among collinear orders", "method": {"name": "r²SCAN", "program": "dft", "known_error": "On insulators without a U in our tests, it told rightly whether a magnet has a net moment or is an antiferromagnet in 124 of 135, missed measured ordered moments by 0.4 μB on average, and gave an order to 9 of 22 that really have none. Its competing phases and elements may have used any of our builds. Put on one zero, their energies agreed within 0.13 meV per atom in nine of ten, but about one magnetic run in fifty ended in another state."}, "notes": ["The moments are spins alone, and a site's is that within a sphere whose radius is about 0.4 of its atom's shortest bond.", "A label such as O2 counts that element's sites, in the structure's order.", "The values with spin–orbit coupling rest on a further run, with no atom moved and the spins started along c. All the others leave it out."], "caution": "Some of these results are doubtful; see the notes after them.", "structure": {"cell": {"a": 5.469, "b": 5.573, "c": 5.79, "alpha": 117.88, "beta": 117.79, "gamma": 89.97}, "sites": [["Ag", "1a", 0, 0, 0], ["Ca", "1a", 0.2735, 0.8126, 0.5301], ["Ca", "1a", 0.7654, 0.3271, 0.5347], ["Te", "1a", 0.4916, 0.476, 0.9763], ["O", "1a", 0.1783, 0.2457, 0.5563], ["O", "1a", 0.241, 0.6949, 0.0698], ["O", "1a", 0.3713, 0.2124, 0.0624], ["O", "1a", 0.6222, 0.6932, 0.8528], ["O", "1a", 0.696, 0.2072, 0.8323], ["O", "1a", 0.8042, 0.6727, 0.39]], "relaxed_in": "r²SCAN", "starting_structure": "a calculated one from the Alexandria database"}, "values": {"magnetic_order": "antiferromagnetic", "kind_of_order_is_decided_in_this_method": true, "net_moment_μB_per_formula_unit": 0.0, "site_moments_μB": {"Ag": [0.43, -0.43], "O2": [0.08, -0.08], "O3": [0.11, -0.11], "O4": [0.08, -0.08], "O5": [0.14, -0.14]}, "with_spin_orbit": {"sizes_of_spin_moments_μB": {"Ag": 0.43}}, "without_it_on_the_same_k_points": {"sizes_of_spin_moments_μB": {"Ag": 0.43}}, "list_of_orders": [{"order": "the ground state's order (spins opposed in none of the Ag–Ag pairs at 5.47 Å, all at 5.57 Å and all at 5.79 Å)", "energy_meV_per_magnetic_atom": -3.8}, {"order": "spins opposed in none of the Ag–Ag pairs at 5.47 Å, all at 5.57 Å and none at 5.79 Å", "energy_meV_per_magnetic_atom": -3.0}, {"order": "spins opposed in all of the Ag–Ag pairs at 5.47 Å, none at 5.57 Å and all at 5.79 Å", "energy_meV_per_magnetic_atom": -0.4}, {"order": "parallel spins", "energy_meV_per_magnetic_atom": 0}]}, "ground_state": {"method": "r²SCAN", "program": "dft", "energy_above_hull_meV_per_atom": 69}, "notes_on_the_results": {"notes": ["By their coarse meshes of k-points, the list's energies can be several meV off.", "Spins are parallel out to 5.47 Å, and opposed in all of the Ag–Ag pairs at 5.57 Å and in all at 5.79 Å. The spins form alternating (0 1 −1) layers, 4.7 Å apart.", "This is the lowest state found from nine collinear starts. The list's distances and energies, per Ag, are from rougher runs with fewer k-points, on the structure relaxed from parallel spins. With the full k-points, and relaxed only where that promised a gain, this state lies 3.8 meV per Ag below parallel spins. Relaxing this order promised next to no gain, so its structure is the one to which the parallel start relaxed. The list leaves out further states, from +0.2 up.", "Without a U, the gap in r²SCAN of a compound with moments on an open d shell can be several times too narrow."]}}